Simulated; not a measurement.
{"formula": "FrK2TaPo4", "space_group": "I-42m", "property": "refractive index and optical absorption", "method": {"name": "r²SCAN with spin–orbit coupling, by independent particles, with the shift that would give HSE06's gap without the coupling, and without excitons, local fields or phonons", "program": "dft", "known_error": "In our tests it missed 15 measured gaps of compounds of Tl, Pb or Bi by 0.4 eV on average, mostly too low, and eight refractive indices were 4% too high."}, "notes": ["Each transition is smeared by 0.1 eV, which limits how well an onset is placed.", "The remaining notes are on the crystal's structure and ground state.", "One compound that might be among its lowest competing phases, Ta₂₁Po₁₃ (structure by analogy, space group P6mm, with 136 atoms in its primitive cell), went uncalculated, so the energy above the hull may be too low.", "Nearly all the compounds of Fr and Po from which the hull is built are copies of like elements' compounds, so a missing competing phase is likelier than usual.", "The ground state's two gaps alone don't show whether spin–orbit coupling has inverted the bands.", "Without spin–orbit coupling, the gap in r²SCAN+rVV10 of a compound of Pb, Bi or Po can be far wider than the real one, as it is in PbTe and Bi₂Te₃.", "With spin–orbit coupling a gap in r²SCAN+rVV10 is usually too narrow, unless the bands are inverted, so it needn't be nearer the real one than the gap without."], "structure": {"cell": {"a": 8.624, "c": 9.443}, "sites": [["Fr", "2a", 0, 0, 0], ["K", "4c", 0, 0.5, 0], ["Ta", "2b", 0, 0, 0.5], ["Po", "8i", 0.1815, 0.1815, 0.3342]], "relaxed_in": "r²SCAN+rVV10", "starting_structure": "a guess, made by putting other elements into another crystal's structure, with its cell estimated from like compounds, by learned potentials and a fit to DFT's volumes"}, "values": {"refractive_index_at_long_wavelengths": 2.55, "electronic_permittivity": 6.48, "refractive_index_at_589_nm": 2.9, "refractive_index_at_589_nm_by_polarisation": {"across c": 2.93, "along c": 2.83}, "birefringence_at_long_wavelengths": 0.037, "birefringence_at_589_nm": 0.105, "abbe_number": null, "onset_of_direct_absorption_at_1_per_μm_eV": 1.25, "onset_above_band_gap_eV": 0.05, "onset_of_direct_absorption_at_10_per_μm_eV": 1.96, "direct_absorption_at_589_nm_per_μm": 14, "efficiency_of_an_ideal_solar_cell_0.5_μm_thick_by_direct_absorption_percent": 31.6}, "ground_state": {"method": "r²SCAN+rVV10", "program": "dft", "energy_above_hull_meV_per_atom": 27, "magnetic_order": "none"}, "notes_on_the_results": {"notes": ["Every transition is moved up by 0.35 eV, which without the coupling would make the least direct gap 1.58 eV, as in HSE06. The coupling narrows r²SCAN's least direct gap by 0.38 eV, to 0.85 eV, which the shift makes 1.20 eV. It narrows r²SCAN's band gap by 0.38 eV, and the same change turns the 1.58 eV in HSE06 into 1.20 eV.", "Some polarisation reaches 1 per μm at 1.20 eV, and at 1.31 eV all of them do, a spread of 0.11 eV. By axis, it is first reached at 1.31 eV across c and 1.20 eV along c.", "Up to 8 eV, the mean ε₂, smoothed by 0.1 eV, has peaks of 6.8 at 3.1 eV, 5.7 at 3.9 eV and 6.9 at 6.2 eV.", "Light of 589 nm lies above the direct gap, so the index there is the real part of a complex one, which we haven't tested and which can change fast with the wavelength. The mean index doesn't rise from 656 nm to 486, where it is 2.90 and 2.65, so it has no Abbe number.", "Sunlight (AM1.5G) offers 40.0 mA/cm² above the band gap of 1.20 eV, of which a film 500 nm thick on a mirror, with no reflection at its front, absorbs 38.0. With only the radiative loss of a perfect absorber with that gap, a film's efficiency would be 31.6%.", "Without the coupling, by the same functional and shift, absorption would reach 1 per μm at 1.65 eV, which is 0.07 eV above its band gap of 1.58 eV; the spread between polarisations would be 0.21 eV; at 589 nm the absorption would be 8.6 per μm and the index 3.00; a film's efficiency would be 28.5%."]}, "run_times": {"this_property": ["r²SCAN single point, 2 runs (8 atoms): 14 s (3×3×3 k-mesh) and 31 s (5×5×5 k-mesh) on 4 vCPUs (Intel Xeon).", "r²SCAN single point with band energies, 2 runs (8 atoms, 3×3×3 k-mesh): 24 s (bands at 3 k-points) and 67 s (bands at 38 k-points) on 4 vCPUs (Intel Xeon).", "HSE06 single point with band energies (8 atoms, 75 k-points, bands at 2 k-points): 60 s on 32 vCPUs (Intel Xeon).", "r²SCAN+SOC single point with band energies (8 atoms, 3×3×3 k-mesh, with a search for the band edges over many further k-points): 3.4 min on 16 vCPUs (Intel Xeon).", "r²SCAN+SOC single point with independent-particle optics (8 atoms, 5×5×5 k-mesh, 15×15×15 k-mesh for the optics, 128 empty bands): 41 min on 32 vCPUs (Intel Xeon).", "r²SCAN single point with independent-particle optics (8 atoms, 5×5×5 k-mesh, 15×15×15 k-mesh for the optics, 64 empty bands): 2.6 min on 16 vCPUs (AMD EPYC).", "r²SCAN single point with independent-particle optics (8 atoms, 75 k-points, 64 empty bands, k·p interpolation between the k-points): 12 min on 4 vCPUs (Intel Xeon).", "Together these used 25 vCPU-hours."]}}